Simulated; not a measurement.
{"formula": "Y2ScSb3", "space_group": "C2/m", "property": "electric field gradients and quadrupole couplings", "method": {"name": "r²SCAN+rVV10", "program": "dft", "known_error": "In our tests on 74 crystals, 83 quadrupole couplings of various elements lay typically 10% from the measured ones, and within 25% four times in five, though small ones can be far off."}, "notes": ["The gradients are for atoms at rest. Vzz is the tensor's principal value of largest size. A coupling is the size of eQVzz/h, for the isotope's tabulated quadrupole moment Q (Stone, IAEA, INDC(NDS)-0833, 2021). A site's number counts its element's sites in the structure's order.", "Spin–orbit coupling is left out, which can move the gradients at and beside Sb. In our tests it moved some heavy elements' by next to nothing, and Bi's in Bi₂Se₃ by over half."], "caution": "Some of these results are doubtful; see the notes after them.", "values": {"sites": {"Y1": {"Vzz_1e21_V_per_m2": -1.74, "asymmetry": 0.06}, "Y2": {"Vzz_1e21_V_per_m2": -0.26, "asymmetry": 0.14}, "Y3": {"Vzz_1e21_V_per_m2": 0.88, "asymmetry": 0.33}, "Sc": {"Vzz_1e21_V_per_m2": 0.06, "asymmetry": 0.22, "isotope": "45Sc", "quadrupole_coupling_size_MHz": 0.327, "highest_NQR_line_MHz": 0.07}, "Sb1": {"Vzz_1e21_V_per_m2": -3.3, "asymmetry": 0.16, "Vzz_axis": "towards a neighbouring Y", "isotope": "121Sb", "quadrupole_coupling_size_MHz": 43.3, "highest_NQR_line_MHz": 12.9}, "Sb2": {"Vzz_1e21_V_per_m2": -3.07, "asymmetry": 0.15, "Vzz_axis": "towards a neighbouring Y", "isotope": "121Sb", "quadrupole_coupling_size_MHz": 40.3, "highest_NQR_line_MHz": 12.0}}}, "structure": {"cell": {"a": 7.445, "b": 12.893, "c": 7.449, "beta": 109.48}, "sites": [["Y", "2a", 0, 0, 0], ["Y", "2d", 0, 0.5, 0.5], ["Y", "4g", 0, 0.3364, 0], ["Sc", "4h", 0, 0.1677, 0.5], ["Sb", "4i", 0.2375, 0, 0.738], ["Sb", "8j", 0.2488, 0.1707, 0.2589]], "relaxed_in": "r²SCAN+rVV10", "starting_structure": "a calculated one from the Alexandria database"}, "ground_state": {"method": "r²SCAN+rVV10", "program": "dft", "energy_above_hull_meV_per_atom": 13, "magnetic_order": "none"}, "notes_on_the_results": {"notes": ["By Löwdin's projections, Sb1's p orbital along the axis of Vzz holds 1.35 electrons, and the two across it 1.34 each on average; Sb2's p orbital along the axis of Vzz holds 1.35 electrons, and the two across it 1.34 each on average. These counts move charge from anions to cations, so they compare only between sites with like neighbours, and to about 0.03 electron. In our tests an imbalance of under 0.2 electron followed the gradient poorly.", "At Y1, Y2, Y3 and Sc, a coarser mesh of k-points may change the gradient by up to a quarter, or by 0.04 × 10²¹ V/m² where it is small."]}, "run_times": {"this_property": ["r²SCAN+rVV10 single point with electric field gradients, 2 runs (12 atoms): 18 s (256 k-points) and 24 s (576 k-points) on 16 vCPUs (AMD EPYC).", "r²SCAN+rVV10 single point (12 atoms, 256 k-points): 21 s on 16 vCPUs (AMD EPYC).", "Together these used 17 vCPU-minutes."]}}